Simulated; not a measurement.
{"formula": "MgC2S2O6F6", "space_group": "R-3", "property": "refractive index and optical absorption", "method": {"name": "r²SCAN+rVV10 by independent particles, moved to HSE06's gap, without excitons, local fields, phonons or spin–orbit coupling", "program": "dft", "known_error": "In our tests on 54 crystals with direct gaps over 1.2 eV, it missed the refractive index measured below the gap by 3% on average, while Abbe numbers were about a quarter too high, and absorption near the edge was often only half the measured."}, "notes": ["Local fields would lower the index and the absorption most for light polarised perpendicular to its layers. In our tests on four layered semiconductors, that index less the one within the layers was 0.2 to 0.6 too high, so a large birefringence may be half the real one, and a small one many times too small or of the wrong sign.", "The onsets share the error of HSE06's gap. In our tests on 19 crystals other than halides to which it gave over 6 eV, HSE06 missed the measured gap, mostly an edge of absorption, by 0.65 eV on average, and was usually too narrow.", "The remaining notes are on the crystal's structure and ground state.", "The gap in r²SCAN+rVV10 is typically 20 to 30% too narrow, by our tests."], "structure": {"cell": {"a": 4.942, "c": 30.427}, "sites": [["Mg", "3a", 0, 0, 0], ["C", "6c", 0, 0, 0.2211], ["S", "6c", 0, 0, 0.2817], ["O", "18f", 0.0301, 0.4039, 0.3734], ["F", "18f", 0.0294, 0.2671, 0.2066]], "relaxed_in": "r²SCAN+rVV10", "starting_structure": "a calculated one from the Materials Cloud three-dimensional crystals database, as copied in the data set Massive Atomic Diversity"}, "values": {"refractive_index_at_long_wavelengths": 1.5, "electronic_permittivity": 2.24, "refractive_index_at_589_nm": 1.51, "refractive_index_at_589_nm_by_polarisation": {"across c": 1.52, "along c": 1.47}, "birefringence_at_long_wavelengths": 0.049, "birefringence_at_589_nm": 0.05, "abbe_number": 87, "onset_of_direct_absorption_at_1_per_μm_eV": 9.22, "onset_above_band_gap_eV": 0.24, "onset_of_direct_absorption_at_10_per_μm_eV": 9.61, "direct_absorption_at_589_nm_per_μm": 0, "efficiency_of_an_ideal_solar_cell_0.5_μm_thick_by_direct_absorption_percent": 0.0}, "ground_state": {"method": "r²SCAN+rVV10", "program": "dft", "energy_above_hull_meV_per_atom": 144, "magnetic_order": "none"}, "notes_on_the_results": {"notes": ["Every transition is moved up by 1.24 eV, which makes the least direct gap 9.03 eV, as in HSE06. The band gap in HSE06 is 8.98 eV, and without phonons nothing is absorbed between the two.", "The transition across r²SCAN+rVV10's least direct gap, at Γ, is weak: its Kane energy 2|p|²/m is 0.35 eV, as a mean over polarisations (0.00 across c and 1.1 along c). The first transition at that point whose mean Kane energy is 1 eV or more lies 0.62 eV higher.", "Some polarisation reaches 1 per μm at 9.08 eV, and at 9.54 eV all of them do, a spread of 0.46 eV. By axis, it is first reached at 9.54 eV across c and 9.08 eV along c.", "Up to 16 eV, the mean ε₂, smoothed, has peaks of 3.6 at 11.0 eV, 3.2 at 11.6 eV, 1.8 at 14.4 eV and 2.2 at 15.4 eV."]}, "run_times": {"this_property": ["HSE06 single point (17 atoms, 32 k-points): 9 s on 16 vCPUs (AMD EPYC).", "r²SCAN+rVV10 single point with independent-particle optics, 2 runs (17 atoms, 98 k-points): 20 s (1 k-point for the optics, 40 empty bands) and 2.1 min (58 empty bands) on 4 vCPUs (AMD EPYC).", "Together these used 12 vCPU-minutes."]}}